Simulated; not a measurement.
{"formula": "CsK3As2O5", "space_group": "Cm", "property": "band gap", "method": {"name": "HSE06, without phonons or spin–orbit coupling, but for the values that name the coupling", "program": "dft", "known_error": "In our tests on crystals other than halides to which it gave 4 to 6 eV, HSE06 missed 14 measured band gaps by 0.4 eV on average, nearly always too narrow, and 28 edges of absorption by as much, either way."}, "notes": ["Coordinates of k are in the reciprocal axes of the conventional cell."], "structure": {"cell": {"a": 9.44, "b": 6.485, "c": 7.53, "beta": 99.82}, "sites": [["Cs", "2a", 0, 0, 0], ["K", "2a", 0.0001, 0, 0.5056], ["K", "2a", 0.3313, 0, 0.36], ["K", "2a", 0.6617, 0, 0.6523], ["As", "2a", 0.3678, 0, 0.8307], ["As", "2a", 0.6552, 0, 0.2053], ["O", "2a", 0.5564, 0, 0.9684], ["O", "4b", 0.0849, 0.2923, 0.3059], ["O", "4b", 0.3856, 0.2071, 0.691]], "relaxed_in": "r²SCAN", "starting_structure": "a calculated one from the Open Quantum Materials Database"}, "values": {"band_gap_eV": 4.33, "gap_type": "indirect", "valence_top_at": "zone-boundary point k = (1, 0, 0)", "conduction_bottom_at": "Γ", "least_direct_gap_eV": 4.38, "least_direct_gap_at": "Γ", "band_gap_with_spin_orbit_eV": 4.33}, "ground_state": {"method": "r²SCAN", "program": "dft", "energy_above_hull_meV_per_atom": 43, "band_gap_eV": 3.55, "magnetic_order": "none"}, "notes_on_the_results": {"notes": ["Spin–orbit coupling doesn't change the gap in r²SCAN on this structure, and so is taken not to change HSE06's."]}, "run_times": {"this_property": ["HSE06 single point with band energies (11 atoms, 30 k-points, bands at 6 k-points): 21 s on 16 vCPUs (AMD EPYC).", "r²SCAN+SOC single point with band energies (11 atoms, 48 k-points, with a search for the band edges over many further k-points): 36 s on 16 vCPUs (Intel Xeon).", "Together these used 15 vCPU-minutes.", "Of these, the runs added for a study of the band edges with spin–orbit coupling (methods run: r²SCAN+SOC) used 9.6 vCPU-minutes.", "A calculation may also rest on runs that weren't added for it."]}}